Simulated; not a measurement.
{"formula": "Fr2CuCl5", "space_group": "I4mm", "property": "relaxed structure and formation energy", "method": {"name": "r²SCAN+rVV10", "program": "dft", "known_error": "On compounds with a large volume per atom in our tests, it missed measured formation enthalpies by 0.06 eV per atom and volumes by 1.7% on average."}, "notes": ["A learned potential took the relaxation's first steps, and DFT finished it. No distortion of lower symmetry was looked for, except any that an order of spins or orbitals brings, so the crystal may be unstable against one.", "The values with spin–orbit coupling rest on a further run, with no atom moved. All the others leave it out.", "The hull is built from a list of measured and predicted phases of these elements, in the same method. Most of those were relaxed by a learned potential and then loosely by DFT, which in a few left the potential's cell as it was.", "A label such as Cl1 counts that element's sites, in the structure's order.", "The formation energy is relative to bcc Fr (a calculated form, as the solid has never been made), fcc Cu and Cl₂ molecules.", "Our list of phases has no other structure of this formula, so none was compared.", "Nearly all the compounds of Fr from which the hull is built are copies of like elements' compounds, so a missing competing phase is likelier than usual.", "r²SCAN binds monovalent Cu in halides too weakly against divalent Cu and the metal, by 0.3 to 0.5 eV for each Cu atom in our tests against measurement. So it makes the real CuCl, CuBr and CuI unstable, and halides with less Cu too stable.", "Francium has no stable isotope, so this crystal is radioactive."], "caution": "Some of these results are doubtful; see the notes after them.", "values": {"formation_energy_eV_per_atom": -1.477, "energy_above_hull_meV_per_atom": 40, "band_gap_eV": 0.37, "gap_is_direct": false, "least_direct_gap_eV": 0.56, "density_g_per_cm3": 4.36, "volume_Å3_per_atom": 32.72, "magnetic_order": "none", "formation_energy_with_spin_orbit_eV_per_atom": -1.477, "band_gap_with_spin_orbit_eV": 0.35, "least_direct_gap_with_spin_orbit_eV": 0.54, "dimensions_of_bonding": 3, "is_polar": true, "nearest_neighbours_Å": {"Cu–Cl": 2.21, "Fr–Cl": 3.59}, "neighbours": {"Fr": "10 Cl (6 at 3.59 and 4 at 3.63 Å)", "Cu": "5 Cl (4 at 2.21 and 1 at 2.61 Å) [CuCl₅ square pyramid]", "Cl1": "1 Cu at 2.61 Å and 4 Fr at 3.59 Å", "Cl2": "1 Cu at 2.21 Å and 4 Fr (2 at 3.59 and 2 at 3.63 Å)"}, "lowest_mixture_of_other_formulas": [{"formula": "Fr2CuCl4", "space_group": "Cmce", "share_of_atoms": 0.438, "formation_energy_eV_per_atom": -1.689, "structure_is_by_analogy": true}, {"formula": "FrCuCl3", "space_group": "P6_122", "share_of_atoms": 0.312, "formation_energy_eV_per_atom": -1.452, "structure_is_by_analogy": true}, {"formula": "FrCl3", "space_group": "Pnma", "share_of_atoms": 0.25, "formation_energy_eV_per_atom": -1.294, "structure_is_by_analogy": true}], "energy_above_that_mixture_meV_per_atom": 40}, "structure": {"cell": {"a": 7.157, "c": 10.221}, "sites": [["Fr", "4b", 0, 0.5, 0], ["Cu", "2a", 0, 0, 0.2258], ["Cl", "2a", 0, 0, 0.9706], ["Cl", "8c", 0.2168, 0.2168, 0.2525]], "relaxed_in": "r²SCAN+rVV10", "before_relaxation": {"source": "a guess, made by putting other elements into another crystal's structure, with its cell estimated from like compounds, by learned potentials and a fit to DFT's volumes", "space_group": "I4mm", "cell": {"a": 7.347, "c": 10.04}, "sites": [["Fr", "4b", 0, 0.5, 0], ["Cu", "2a", 0, 0, 0.2238], ["Cl", "2a", 0, 0, 0.9731], ["Cl", "8c", 0.2145, 0.2145, 0.2536]]}}, "notes_on_the_results": {"notes": ["With a gap as narrow as this crystal's, r²SCAN+rVV10 can put the wrong valley lowest, as it does in Ge.", "The relaxed crystal is itself among the listed phases, one built by analogy with a form of Cs₂CuCl₅.", "No lower state came from starting with parallel or opposed spins.", "The band gap is indirect, from Γ to the zone-boundary point k = (0.5, 0.5, 0.5). The least direct gap lies at Γ. Here k is in the reciprocal axes of the conventional cell.", "In r²SCAN+rVV10, a gap as narrow as this crystal's is often half the real one, or less."]}, "run_times": {"relaxation_and_ground_state": ["The learned potential PET-MAD, first guess at the structure, which DFT may not use (8 atoms): 10 s on 4 vCPUs (Intel Xeon).", "r²SCAN+rVV10 single point, 9 runs: from 21 s (8 atoms, 4×4×4 k-mesh, light settings) to 98 s (8 atoms, 75 k-points, spin-polarised) on 4 vCPUs (Intel Xeon), summing to 8.1 min.", "r²SCAN+rVV10 single point, 2 runs (16 atoms, 32 k-points, spin-polarised, light settings): 32 to 36 s each on 16 vCPUs (Intel Xeon).", "r²SCAN+rVV10 relaxation (8 atoms, 75 k-points, 7 steps): 3.7 min on 4 vCPUs (Intel Xeon).", "r²SCAN+rVV10 single point with band energies (8 atoms, 5×5×5 k-mesh, bands at 61 k-points): 25 s on 16 vCPUs (Intel Xeon).", "r²SCAN+rVV10 single point with band energies (8 atoms, 5×5×5 k-mesh, bands at 16 k-points): 62 s on 4 vCPUs (Intel Xeon).", "r²SCAN+rVV10+SOC single point with band energies (8 atoms, 75 k-points, bands at 11 k-points): 63 s on 16 vCPUs (Intel Xeon).", "Together these used 94 vCPU-minutes."]}}